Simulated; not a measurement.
{"formula": "SrNiC2", "space_group": "Amm2", "property": "Seebeck coefficient against doping and temperature", "of": {"carriers": "electrons"}, "method": {"name": "Boltzmann equation at a constant relaxation time, on r²SCAN's bands with spin–orbit coupling", "program": "The DFT code and BoltzTraP2 26.3.1", "known_error": "In our tests on six undoped semimetals at 300 K, it had the wrong sign in four, and missed the measured coefficients by 9 to 177 μV/K. In later tests with the DFT code on ScAs and WSi₂, whose bands overlap by over 1 eV, it had the right signs, and missed their small coefficients by up to 7 μV/K. In our tests on 18 doped crystals with gaps under 1 eV in r²SCAN, it missed 76 measured coefficients by 24 μV/K in the median, and nine in ten by under 100."}, "notes": ["BoltzTraP2 interpolated the bands from 390 k-points that symmetry leaves distinct, and misses further points near the edges by about 1 meV.", "Each mass is that of one parabolic band with as many electrons and the same conductivity or Seebeck coefficient. Those are of the electrons alone, and count the undoped crystal's own among them.", "The values without an axis are for grains of all orientations side by side.", "While one sign of carrier conducts, the coefficient depends on how the relaxation time changes with energy, and not on its length. The second set of values has scattering in proportion to the density of states, which in doped crystals missed measurements by more, nearly always falling short, and sometimes had the wrong sign.", "Doping only moves the Fermi level in the static crystal's bands, which is crude at 10²¹ per cm³. Phonon drag and polarons are left out, and whether the crystal can be so doped or so heated isn't calculated.", "The remaining notes are on the crystal's structure and ground state.", "In an intermetallic compound, boride, carbide or silicide of a transition metal, the gap in r²SCAN can be too wide as well as too narrow."], "caution": "Some of these results are doubtful; see the notes after them.", "structure": {"cell": {"a": 4.01, "b": 4.573, "c": 6.119}, "sites": [["Sr", "2a", 0, 0, 0], ["Ni", "2b", 0.5, 0, 0.3805], ["C", "4e", 0.5, 0.1452, 0.6871]], "relaxed_in": "r²SCAN", "starting_structure": "a calculated one from the Alexandria database"}, "values": {"net_doping_per_cm3": [1e+18, 1e+19, 1e+20, 1e+21], "seebeck_coefficient_microvolt_per_K": {"300 K": [-70, -261, -205, -72], "600 K": [-44, -65, -194, -122], "900 K": [-42, -48, -104, -150]}, "seebeck_coefficient_with_scattering_by_density_of_states_microvolt_per_K": {"300 K": [34, -158, -150, -51], "600 K": [-2, -17, -124, -95], "900 K": [-34, -38, -76, -118]}, "seebeck_coefficient_by_axis_microvolt_per_K": {"a": {"300 K": [-305, -347, -208, -74], "600 K": [-249, -256, -262, -125], "900 K": [-237, -238, -243, -160]}, "b": {"300 K": [-138, -298, -217, -79], "600 K": [-123, -142, -234, -130], "900 K": [-106, -112, -159, -158]}, "c": {"300 K": [196, -49, -178, -41], "600 K": [205, 193, 34, -78], "900 K": [208, 206, 174, -61]}}, "conductivity_over_relaxation_time_1e18_per_ohm_m_s": {"300 K": [0.24, 0.34, 2.5, 23], "600 K": [2.2, 2.3, 3.3, 23], "900 K": [6.3, 6.3, 6.8, 23]}, "conductivity_over_relaxation_time_by_axis_1e18_per_ohm_m_s": {"a": {"300 K": [0.26, 0.49, 3.9, 38], "600 K": [2.4, 2.5, 4.8, 38], "900 K": [6.7, 6.8, 8.6, 37]}, "b": {"300 K": [0.19, 0.29, 2.2, 24], "600 K": [1.8, 1.9, 3.1, 24], "900 K": [5.4, 5.5, 6.3, 24]}, "c": {"300 K": [0.27, 0.25, 1.3, 7.5], "600 K": [2.5, 2.4, 2.0, 6.7], "900 K": [6.6, 6.5, 5.5, 6.4]}}, "undoped_seebeck_coefficient_microvolt_per_K": {"300 K": -35, "600 K": -41, "900 K": -41}, "undoped_seebeck_coefficient_with_scattering_by_density_of_states_microvolt_per_K": {"300 K": 60, "600 K": -1, "900 K": -34}, "undoped_seebeck_coefficient_by_axis_microvolt_per_K": {"a": {"300 K": -288, "600 K": -248, "900 K": -237}, "b": {"300 K": -104, "600 K": -121, "900 K": -106}, "c": {"300 K": 219, "600 K": 206, "900 K": 208}}, "undoped_conductivity_over_relaxation_time_1e18_per_ohm_m_s": {"300 K": 0.24, "600 K": 2.2, "900 K": 6.2}, "undoped_conductivity_over_relaxation_time_by_axis_1e18_per_ohm_m_s": {"a": {"300 K": 0.24, "600 K": 2.3, "900 K": 6.7}, "b": {"300 K": 0.18, "600 K": 1.8, "900 K": 5.4}, "c": {"300 K": 0.29, "600 K": 2.6, "900 K": 6.7}}, "undoped_carriers_of_each_sign_per_cm3": {"300 K": 4.9e+18, "600 K": 5.1e+19, "900 K": 1.5e+20}, "fermi_level_above_the_conduction_band_bottom_eV": {"300 K": [-0.07, -0.05, 0.02, 0.15], "600 K": [-0.07, -0.07, -0.03, 0.14], "900 K": [-0.07, -0.07, -0.05, 0.12]}, "conductivity_mass_in_electron_masses": {"300 K": [1.1, 1.1, 1.1, 1.2], "600 K": [1.2, 1.2, 1.2, 1.2], "900 K": [1.2, 1.2, 1.2, 1.3]}, "seebeck_mass_in_electron_masses": {"300 K": [2.1, 2.2, 2.2, 2.5], "600 K": [2.3, 2.3, 2.3, 2.3], "900 K": [2.3, 2.3, 2.3, 2.2]}, "highest_power_factor_over_relaxation_time_1e10_W_per_m_K2_s": {"300 K": 13, "600 K": 34, "900 K": 51}, "doping_at_that_power_factor_per_cm3": {"300 K": 5e+20, "600 K": 8e+20, "900 K": 1e+21}, "seebeck_coefficient_at_that_power_factor_microvolt_per_K": {"300 K": -103, "600 K": -137, "900 K": -150}, "gap_of_these_bands_eV": 0.13}, "ground_state": {"method": "r²SCAN", "program": "dft", "energy_above_hull_meV_per_atom": 0, "magnetic_order": "none"}, "notes_on_the_results": {"notes": ["The undoped crystal's own electrons and holes change the coefficient by 10 μV/K or more up to 10¹⁹ per cm³ at 300 K, up to 10²⁰ at 600 K and up to 10²⁰ at 900 K, and the second set's often at heavier doping and lower temperature too. Those values hang on the gap, and on giving electrons and holes the same relaxation time. r²SCAN usually makes a gap too narrow. HSE06 gives these bands a gap of 0.51 eV.", "The bands have a gap of 0.13 eV, against a gap of 0.18 eV without spin–orbit coupling. A narrow gap or an overlap can change much with the method, and these results with it.", "Within 0.3 eV of their bottom, the conduction bands have minima at the zone-boundary point k = (0.5, 0.5, 0.5) (2 valleys). Here k is in the reciprocal axes of the conventional cell. Valleys with a barrier of under 15 meV between them count as one.", "The undoped values hang on the gap, and the coefficient above all on the assumption that electrons and holes have the same relaxation time. At 300 K the two sets disagree even in its sign, so the bands alone don't settle it.", "The highest power factor is sought among the dopings of 10¹⁷ to 10²¹ per cm³ that give the coefficient the carriers' own sign, and leave the Fermi level within 0.5 eV of the gap. At 900 K it is still rising at one of those limits."]}, "run_times": {"this_property": ["r²SCAN+SOC single point with band energies, 2 runs (4 atoms, 384 k-points): 7 s (bands at 231 k-points) and 10 s (bands at 123 k-points) on 16 vCPUs (AMD EPYC).", "r²SCAN+SOC single point with band energies (4 atoms, 384 k-points, bands at 76 k-points): 14 s on 4 vCPUs (AMD EPYC).", "BoltzTraP2, band interpolation and Boltzmann transport (4 atoms, 8 bands, 390 irreducible k-points): 11 s on 4 vCPUs (AMD EPYC).", "BoltzTraP2, band interpolation and search for valleys (4 atoms, 8 bands, 390 irreducible k-points): 6 s on 4 vCPUs (AMD EPYC).", "Together these used 6.6 vCPU-minutes."]}}